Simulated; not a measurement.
{"formula": "CsAu", "space_group": "Pm-3m", "property": "relaxed structure and ground state", "method": {"name": "B3LYP", "program": "dft", "in_general": "The crystal is relaxed with density functional theory in a plane-wave PAW code, using B3LYP, a hybrid functional that was fitted to molecules, with a fifth of exact exchange, with spin. DFT starts from a learned potential's guess (PET-MAD or PET-OMat) where that lies near the starting structure, and from the starting structure too where the guess goes far. A few collinear magnetic orders are tried wherever a moment survives, and the relaxation keeps the starting symmetry unless such an order lowers it. All this is at 0 K, for perfectly ordered crystals, without zero-point energy, spin–orbit coupling, a Hubbard U or long-range dispersion forces. Here r²SCAN relaxes each crystal first and searches its magnetic orders. B3LYP then relaxes it again on a coarser k-mesh, and its energy is corrected to the usual mesh by the change that r²SCAN shows between the two. In HSE06, where we tested it, that leaves an error of about 2 meV per atom in an insulator, and up to 20 in a metal. Where both functionals give a crystal no moments and a gap of over 0.15 eV, and r²SCAN shows that the coarser mesh displaces its structure, that is corrected in the same way."}, "values": {"volume_Å3_per_atom": 46.24, "density_g_per_cm3": 5.92, "formation_energy_eV_per_atom": -0.601, "band_gap_eV": 2.01, "least_direct_gap_eV": 2.84, "magnetic_order": "none"}, "structure": {"cell": {"a": 4.522}, "sites": [["Cs", "1a", 0, 0, 0], ["Au", "1b", 0.5, 0.5, 0.5]], "relaxed_in": "B3LYP", "starting_structure": "a measured one from the Crystallography Open Database", "before_relaxation": {"space_group": "Pm-3m", "cell": {"a": 4.258}, "sites": [["Cs", "1a", 0, 0, 0], ["Au", "1b", 0.5, 0.5, 0.5]]}}, "measured": ["Measured at 293 K: a = 4.258 Å (Zachwieja, Zeitschrift für anorganische und allgemeine Chemie 619, 1095, 1993; COD 1517937). The relaxed volume is 19.8% larger."], "notes_on_the_results": {"notes": ["Relaxed CsAu: space group Pm-3m, 2 atoms in the primitive cell, 46.24 Å³ per atom, 5.92 g/cm³", "Neighbours: Cs has 8 Au at 3.92 Å and 6 Cs at 4.52 Å. Au has 8 Cs at 3.92 Å [cube].", "Formation energy: −0.601 eV per atom, from bcc Cs (space group Im-3m) and fcc Au (space group Fm-3m).", "Magnetism: no moments.", "r²SCAN had relaxed the crystal to 39.05 Å³ per atom.", "Band gap (B3LYP): 2.01 eV, indirect, from R to X. The least direct gap is 2.84 eV, at R. On this structure r²SCAN's gap is 1.53 eV, and its least direct gap is 2.29 eV."]}, "run_times": {"this_calculation": ["r²SCAN single point, 3 runs (2 atoms): from 1 s (54 k-points) to 2 s (500 k-points) on 4 vCPUs (AMD EPYC), summing to 5 s.", "r²SCAN relaxation, 2 runs (2 atoms, 4 steps): 8 s (108 k-points) and 9 s (500 k-points) on 4 vCPUs (Intel Xeon).", "B3LYP relaxation (2 atoms, 54 k-points, 5 steps): 26 s on 16 vCPUs (AMD EPYC).", "r²SCAN single point with band energies, 2 runs (2 atoms, 5×5×5 k-mesh): 2 s (bands at 53 k-points) and 2 s (bands at 27 k-points) on 4 vCPUs (AMD EPYC).", "B3LYP single point with band energies (2 atoms, 5×5×5 k-mesh, bands at 2 k-points): 6 s on 16 vCPUs (AMD EPYC).", "Together these used 10 vCPU-minutes."]}}